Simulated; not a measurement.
{"formula": "RbNb4Br11", "space_group": "Pmma", "property": "Bader charges", "method": {"name": "r²SCAN+rVV10, with Bader's analysis of the density", "program": "our DFT code", "known_error": "In our tests on over 100 crystals, our DFT code's and VASP's mean charges of an element differed by 0.01 e in the median, and by about 0.3 e at most, in perchlorates, where our DFT code's match a calculation with all the electrons."}, "notes": ["Sites are numbered by element in the order of the structure's list, and are given only where an element's atoms differ by 0.05 e or more.", "A Bader charge is not an oxidation state: in a salt it's usually smaller, and in an alloy it also counts how the atoms share the space.", "Our own script averages the atoms' charges, and gives any maximum of the density on a bond between two like atoms of a non-metal or metalloid to those atoms."], "caution": "The crystal's structure or ground state is in some doubt; see the notes after the results.", "structure": {"cell": {"a": 16.929, "b": 7.262, "c": 6.933}, "sites": [["Rb", "2e", 0.25, 0, 0.499], ["Nb", "4g", 0, 0.2925, 0], ["Nb", "4j", 0.1392, 0.5, 0.1193], ["Br", "2f", 0.25, 0.5, 0.4174], ["Br", "4i", 0.0848, 0, 0.8563], ["Br", "4j", 0.0862, 0.5, 0.7732], ["Br", "4k", 0.25, 0.2616, 0.9802], ["Br", "8l", 0.0796, 0.2431, 0.3237]], "relaxed_in": "r²SCAN+rVV10", "starting_structure": "a calculated one from the Materials Project"}, "values": {"mean_charges_e": {"Rb": 0.88, "Nb": 1.37, "Br": -0.58}, "charges_of_unlike_sites_e": {"Nb1": 1.31, "Nb2": 1.43, "Br1": -0.64, "Br2": -0.63, "Br3": -0.52, "Br4": -0.61, "Br5": -0.55}, "mean_basin_volumes_Å3": {"Rb": 29.7, "Nb": 14.4, "Br": 30.8}}, "ground_state": {"method": "r²SCAN+rVV10", "program": "our DFT code", "energy_above_hull_meV_per_atom": 3, "magnetic_order": "none"}, "notes_on_the_results": {"notes": ["The remaining notes are on the crystal's structure and ground state.", "In r²SCAN+rVV10, a gap as narrow as this crystal's is often half the real one, or less."]}, "run_times": {"this_property": ["Our DFT code, r²SCAN+rVV10 single point with Bader charges (32 atoms, 60 k-points): 31 s on 16 vCPUs (AMD EPYC)."]}}